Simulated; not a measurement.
{"formula": "BaSrCa2S4", "space_group": "Imma", "property": "effective masses", "method": {"name": "r²SCAN+rVV10 without spin–orbit coupling or phonons, as the bare bands' conductivity masses, averaged over each edge's carriers at 300 K", "program": "The DFT code and BoltzTraP2 26.3.1", "known_error": "In our tests against HSE06 with spin–orbit coupling, r²SCAN's mean masses were 8% off for the electrons of 12 semiconductors and 13% off for the holes of nine, which were mostly too light."}, "notes": ["A carrier's mass is the harmonic mean over directions.", "The distance to the next band is the least at one k-point, among the states within 0.1 eV of the edge.", "The remaining notes are on the crystal's structure and ground state.", "The gap in r²SCAN+rVV10 is typically 20 to 30% too narrow, by our tests."], "values": {"electron_mass_mₑ": 0.48, "electron_masses_by_direction_mₑ": {"along c": 0.48, "along a": 0.48, "along b": 0.49}, "electron_density_of_states_mass_mₑ": 0.46, "effective_density_of_conduction_states_at_300_K_per_cm3": 7.9e+18, "conduction_bottom_at": "Γ", "distance_to_the_next_conduction_band_eV": 0.1, "hole_mass_mₑ": 0.91, "hole_masses_by_direction_mₑ": {"along b": 0.76, "along a": 0.88, "along c": 1.2}, "hole_density_of_states_mass_mₑ": 1.2, "effective_density_of_valence_states_at_300_K_per_cm3": 3.3e+19, "valence_top_at": "Γ", "distance_to_the_next_valence_band_eV": 0.0}, "structure": {"cell": {"a": 8.392, "b": 8.426, "c": 11.894}, "sites": [["Ba", "4c", 0.25, 0.25, 0.25], ["Sr", "4a", 0, 0, 0], ["Ca", "4b", 0, 0, 0.5], ["Ca", "4d", 0.25, 0.25, 0.75], ["S", "8h", 0, 0.019, 0.7455], ["S", "8i", 0.2414, 0.25, 0.5092]], "relaxed_in": "r²SCAN+rVV10", "starting_structure": "a calculated one from the Alexandria database"}, "ground_state": {"method": "r²SCAN+rVV10", "program": "dft", "energy_above_hull_meV_per_atom": 42, "magnetic_order": "none"}, "run_times": {"this_property": ["r²SCAN+rVV10 single point with band energies, 6 runs (16 atoms, 3×3×3 k-mesh): from 7 s (bands at 27 k-points) to 26 s (bands at 320 k-points) on 16 vCPUs (AMD EPYC), summing to 1.9 min.", "BoltzTraP2, band interpolation and Boltzmann transport (16 atoms, 7 bands, 509 irreducible k-points): 13 s on 4 vCPUs (AMD EPYC).", "Together these used 30 vCPU-minutes."]}}